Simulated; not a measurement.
{"formula": "GaNbVO6", "space_group": "P4_2nm", "property": "band gap", "method": {"name": "HSE06, without phonons or spin–orbit coupling", "program": "dft", "known_error": "In our tests on seven magnetic oxides of Ti or V, HSE06's gap was 0.9 to 2.2 eV wider than the measured one."}, "notes": ["Whether the gap is direct is judged in the zone of the magnetic cell, which is twice as large as the crystal's primitive cell and folds its bands.", "Excitations within a partly filled d shell can absorb light far below this gap.", "The remaining notes are on the crystal's structure and ground state.", "r²SCAN+U can choose the wrong magnetic order, or give one to a crystal that really has none.", "A U can give moments to a compound with one d electron that really has none, as it does the metal SrVO₃, and VO₂, whose ions really pair."], "values": {"band_gap_eV": 3.02, "gap_type": "indirect, but nearly direct", "least_direct_gap_eV": 3.04, "sizes_of_the_largest_moments_within_atomic_spheres_μB": {"V": 0.81}}, "structure": {"cell": {"a": 4.574, "c": 9.017}, "sites": [["Ga", "2a", 0, 0, 0], ["Nb", "2a", 0, 0, 0.3384], ["V", "2a", 0, 0, 0.6692], ["O", "4c", 0.194, 0.194, 0.8304], ["O", "4c", 0.1981, 0.1981, 0.4992], ["O", "4c", 0.2065, 0.2065, 0.1662]], "relaxed_in": "r²SCAN+U (U = 1 eV on V)", "starting_structure": "a calculated one from the Alexandria database"}, "ground_state": {"method": "r²SCAN+U", "program": "dft", "energy_above_hull_meV_per_atom": 31, "band_gap_eV": 1.47, "magnetic_order": "antiferromagnetic"}, "run_times": {"this_property": ["HSE06 single point with band energies (36 atoms, 32 k-points, bands at 4 k-points, spin-polarised): 2.3 min on 32 vCPUs (AMD EPYC)."]}}